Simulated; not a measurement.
{"formula": "NaPd6InO8", "space_group": "Pm-3", "property": "optical response and colour of a metal", "method": {"name": "r²SCAN", "program": "dft", "known_error": "In our tests on 21 metals, its reflectance near 633 nm missed the measured one by 4 percentage points in the median, but by 19 to 28 in copper, TiN and AuAl₂, and in an earlier test by 38 in VN."}, "notes": ["The spectrum is that of independent particles, without local fields or spin–orbit coupling. The free electrons' damping isn't calculated, but taken as 0.1 eV. The transitions between bands are smeared by 0.1 eV, and their lifetimes, which would smooth peaks and dips, are left out.", "A reflectance is a flat surface's at normal incidence, and the colour is that of its mirror reflection in daylight. They and ε are means over polarisations. The film is free-standing and has that mean ε, and the sunlight is AM1.5G. The sphere is far smaller than the wavelength, and a value for a range is a mean over photon energy."], "caution": "Some of these results are doubtful; see the notes after them.", "values": {"unscreened_plasma_energy_of_free_electrons_eV": null, "lowest_plasmon_eV": null, "interband_onset_eV": null, "reflectance_percent": {"450 nm": 36, "550 nm": 36, "633 nm": 38, "650 nm": 39}, "permittivity_at_633_nm": {"ε1": 6.4, "ε2": 11}, "interband_ε2": {"0.5 eV": 13, "0.75 eV": 6.8, "1 eV": 6.9, "1.25 eV": 12, "1.5 eV": 9.9, "2 eV": 11, "3 eV": 9.6, "5 eV": 4.8}, "colour_CIELAB": {"L*": 67, "a*": 2, "b*": 1, "C*": 2}, "sunlight_absorbed_by_an_opaque_piece_percent": 63, "daylight_through_a_10_nm_film_percent": 40, "absorption_of_a_small_sphere_in_water_um2_per_um3": {"400 to 700 nm": 15, "700 to 1350 nm": 5.0}, "mean_interband_ε2_from_800_to_2500_nm": 8.8}, "structure": {"cell": {"a": 5.739}, "sites": [["Na", "1a", 0, 0, 0], ["Pd", "6f", 0.249, 0, 0.5], ["In", "1b", 0.5, 0.5, 0.5], ["O", "8i", 0.2635, 0.2635, 0.2635]], "relaxed_in": "r²SCAN", "starting_structure": "a calculated one, made by putting other elements into a structure from the Materials Project or the Crystallography Open Database and relaxing it with the learned potential PET-OMat"}, "ground_state": {"method": "r²SCAN", "program": "dft", "energy_above_hull_meV_per_atom": 17, "magnetic_order": "none"}, "notes_on_the_results": {"notes": ["In this method it is a semimetal, whose few free carriers depend on how the Fermi level is smeared. Their plasma energy comes out about 1.1 eV, which is too rough to count as a value, and the plasmon gets none either.", "Up to 8 eV, the mean ε₂ of the transitions between bands has local peaks of 12 at 1.9 eV and 6.2 at 6.0 eV. It is already over 1 at 0.3 eV, the lowest energy that is looked at, so no onset is given.", "Between 0.5 and 5 eV, a small sphere of it in water absorbs with its most prominent peak at 4.42 eV, where its cross-section for each volume is 54 μm² per μm³ and ε is 0.83 + 4.6i. The sphere's plasmon needs ε₁ near −3.5 and a small ε₂.", "The remaining notes are on the crystal's structure and ground state.", "The ground state's bands, in r²SCAN, touch or overlap only slightly, and that functional can close a real gap."]}, "run_times": {"this_property": ["r²SCAN single point with independent-particle optics (16 atoms, 432 k-points, 181 bands, k·p interpolation between the k-points): 50 s on 4 vCPUs (AMD EPYC)."]}}